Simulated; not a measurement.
{"formula": "LaCuSnSe2S", "space_group": "Cmcm", "property": "electric field gradients and quadrupole couplings", "method": {"name": "r²SCAN", "program": "dft", "known_error": "In our tests on 74 crystals, 83 quadrupole couplings of various elements lay typically 10% from the measured ones, and within 25% four times in five, though small ones can be far off."}, "notes": ["The gradients are for atoms at rest. Vzz is the tensor's principal value of largest size. A coupling is the size of eQVzz/h, for the isotope's tabulated quadrupole moment Q (Stone, IAEA, INDC(NDS)-0833, 2021).", "Spin–orbit coupling is left out, which can move the gradients at and beside Sn. In our tests it moved some heavy elements' by next to nothing, and Bi's in Bi₂Se₃ by over half.", "The remaining notes are on the crystal's structure and ground state.", "r²SCAN puts Cu's and Ag's filled d levels too high, so such a compound's gap is typically 0.6 to 1.1 eV too narrow, and can close."], "caution": "Some of these results are doubtful; see the notes after them.", "values": {"sites": {"La": {"Vzz_1e21_V_per_m2": -6.8, "asymmetry": 0.16, "isotope": "139La", "quadrupole_coupling_size_MHz": 33.9, "highest_NQR_line_MHz": 7.24}, "Cu": {"Vzz_1e21_V_per_m2": 1.06, "asymmetry": 0.71, "Vzz_axis": "along c", "isotope": "63Cu", "quadrupole_coupling_size_MHz": 5.63, "highest_NQR_line_MHz": 3.04}, "Sn": {"Vzz_1e21_V_per_m2": -4.08, "asymmetry": 0.64}, "Se": {"Vzz_1e21_V_per_m2": 3.22, "asymmetry": 0.51}, "S": {"Vzz_1e21_V_per_m2": -6.66, "asymmetry": 0.86, "isotope": "33S", "quadrupole_coupling_size_MHz": 11.2, "highest_NQR_line_MHz": 6.24}}}, "structure": {"cell": {"a": 4.076, "b": 13.313, "c": 10.915}, "sites": [["La", "4a", 0, 0, 0], ["Cu", "4c", 0, 0.4748, 0.25], ["Sn", "4c", 0, 0.7529, 0.25], ["Se", "8f", 0, 0.3504, 0.0823], ["S", "4c", 0, 0.0709, 0.25]], "relaxed_in": "r²SCAN", "starting_structure": "a calculated one from the Open Quantum Materials Database"}, "ground_state": {"method": "r²SCAN", "program": "dft", "energy_above_hull_meV_per_atom": 120, "magnetic_order": "none"}, "notes_on_the_results": {"notes": ["By Löwdin's projections, Cu's d orbitals hold 9.77 electrons, and dxy + dx²−y² − (dxz + dyz)/2 − dz² is +0.02, with z along the axis of Vzz. These counts move charge from anions to cations, so they compare only between sites with like neighbours, and to about 0.03 electron. A positive imbalance makes Vzz more positive, but uneven p orbitals, which aren't counted, often outweigh it.", "Where the asymmetry is near 1, Vzz's sign and axis say little."]}, "run_times": {"this_property": ["r²SCAN single point with electric field gradients (12 atoms, 144 k-points): 23 s on 4 vCPUs (AMD EPYC).", "r²SCAN single point (12 atoms, 144 k-points): 33 s on 4 vCPUs (AMD EPYC).", "Together these used 3.7 vCPU-minutes."]}}